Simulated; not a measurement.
{"formula": "AgPd2S3", "space_group": "P-3m1", "property": "elastic stiffness", "method": {"name": "r²SCAN, from the stresses under strains of about 1% with the atoms relaxed, at 0 K", "program": "dft", "known_error": "In our tests of r²SCAN on semiconductors and insulators without moments, the bulk modulus was typically 6% from the measured one (167 crystals), and the shear modulus 4%, mostly too high (57)."}, "notes": ["The constants are the independent ones, in Voigt's notation, with x along a and y in the plane of a and b.", "The first three moduli are a polycrystal's, as Hill's means of Reuss's and Voigt's bounds, and they give the sound speeds and the Debye temperature. The hydrostatic bulk modulus is a single crystal's, in the limit of zero pressure. The minimum conductivity is Cahill's estimate of what vibrations alone would carry in the same solid fully disordered, at high temperature, and isn't the crystal's.", "An elastically stable crystal can still have unstable vibrations.", "The remaining notes are on the crystal's structure and ground state.", "r²SCAN puts Cu's and Ag's filled d levels too high, so such a compound's gap is typically 0.6 to 1.1 eV too narrow, and can close."], "structure": {"cell": {"a": 7.032, "c": 5.161}, "sites": [["Ag", "2d", "1/3", "2/3", 0.3837], ["Pd", "1a", 0, 0, 0], ["Pd", "3e", 0.5, 0, 0], ["S", "6i", 0.173, 0.827, 0.7654]], "relaxed_in": "r²SCAN", "starting_structure": "a calculated one from the Alexandria database"}, "values": {"bulk_modulus_GPa": 67.5, "shear_modulus_GPa": 21.9, "young_modulus_GPa": 59.2, "poisson_ratio": 0.35, "elastically_stable": true, "elastic_constants_GPa": {"C11": 117, "C12": 49.8, "C13": 51.4, "C33": 78.7, "C44": 17.0, "C14": 8.7}, "density_g_per_cm3": 6.26, "hydrostatic_bulk_modulus_GPa": 66.2, "bulk_modulus_bounds_GPa": [66.2, 68.7], "shear_modulus_bounds_GPa": [19.5, 24.3], "universal_anisotropy_index": 1.3, "bulk_over_shear_modulus": 3.08, "young_moduli_along_x_y_z_GPa": [73.9, 73.9, 47.1], "linear_compressibilities_along_x_y_z_per_TPa": [3.47, 3.47, 8.17], "longitudinal_sound_speed_km_per_s": 3.93, "transverse_sound_speed_km_per_s": 1.87, "mean_sound_speed_km_per_s": 2.1, "debye_temperature_K": 237, "minimum_lattice_thermal_conductivity_W_per_m_K": 0.61}, "ground_state": {"method": "r²SCAN", "program": "dft", "energy_above_hull_meV_per_atom": 29, "magnetic_order": "none"}, "run_times": {"this_property": ["r²SCAN relaxation in a fixed cell for the elastic constants, 4 runs (12 atoms, 1,300 k-points): from 2.4 min (5 steps) to 2.5 min (4 steps) on 16 vCPUs (AMD EPYC), summing to 9.7 min."]}}